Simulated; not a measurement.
{"formula": "Pd2InSn2", "space_group": "Pmmn", "property": "relaxed structure and formation energy", "method": {"name": "r²SCAN", "program": "dft", "known_error": "On alloys and other crystals with few anions or none in our tests, it missed measured formation enthalpies by 0.05 eV per atom and volumes by 1.5% on average. Its competing phases and elements may have used any of our builds. Put on one zero, their energies agreed within 0.13 meV per atom in nine of ten, but about one magnetic run in fifty ended in another state."}, "notes": ["A learned potential took the relaxation's first steps, and DFT finished it. No distortion of lower symmetry was looked for, except any that an order of spins or orbitals brings, so the crystal may be unstable against one.", "The values with spin–orbit coupling rest on a further run, with no atom moved. All the others leave it out.", "The hull is built from a list of measured and predicted phases of these elements, in the same method. Most of those were relaxed by a learned potential and then loosely by DFT, which in a few left the potential's cell as it was.", "In our tests the cohesive energies of 22 transition metals missed by 0.4 eV per atom on average, and a compound carries its elements' errors in proportion.", "The states at the Fermi level are averaged over about 0.1 eV.", "A label such as Pd1 counts that element's sites, in the structure's order.", "The formation energy is relative to fcc Pd (ferromagnetic in r²SCAN, unlike the real metal; the moments lower that metal by about 10 meV per Pd atom), tetragonal In and grey Sn.", "Our list of phases has no other structure of this formula, so none was compared.", "r²SCAN puts grey tin, the reference for Sn, about 0.1 eV per atom too far below white tin, the metal (against the real difference in Mehl et al., arXiv:2010.07168). So a metal's formation energy can be about 0.1 eV too high for each Sn atom, as our fit to measured intermetallics also finds, with a wide scatter. That changes its energy above the hull only where elemental Sn is a competing phase."], "values": {"formation_energy_eV_per_atom": -0.402, "energy_above_hull_meV_per_atom": 62, "cohesive_energy_eV_per_atom": 3.83, "band_gap_eV": 0.0, "states_at_fermi_level_per_eV_per_atom": 0.31, "unenhanced_sommerfeld_coefficient_mJ_per_K2_per_mol_of_atoms": 0.72, "density_g_per_cm3": 9.1, "volume_Å3_per_atom": 20.63, "magnetic_order": "none", "formation_energy_with_spin_orbit_eV_per_atom": -0.397, "band_gap_with_spin_orbit_eV": 0.0, "states_at_fermi_level_with_spin_orbit_per_eV_per_atom": 0.31, "dimensions_of_bonding": 3, "is_polar": false, "nearest_neighbours_Å": {"Pd–Sn": 2.79, "Pd–In": 2.81}, "neighbours": {"Pd1": "4 Sn (2 at 2.83 and 2 at 2.84 Å), 4 In (2 at 2.83 and 2 at 2.88 Å) and 5 Pd (1 at 3.27 and 4 at 3.28 Å)", "Pd2": "6 Sn (2 at 2.79, 2 at 2.80 and 2 at 2.81 Å), 2 In at 2.81 Å and 1 Pd at 3.27 Å", "In": "6 Pd (2 at 2.81, 2 at 2.83 and 2 at 2.88 Å) and 6 Sn (1 at 3.11, 4 at 3.28 and 1 at 3.30 Å)", "Sn1": "6 Pd (2 at 2.81, 2 at 2.83 and 2 at 2.84 Å), 1 Sn at 3.20 Å and 5 In (4 at 3.28 and 1 at 3.30 Å)", "Sn2": "4 Pd (2 at 2.79 and 2 at 2.80 Å), 1 In at 3.11 Å and 5 Sn (1 at 3.20 and 4 at 3.28 Å)"}, "lowest_mixture_of_other_formulas": [{"formula": "PdInSn", "space_group": "F-43m", "share_of_atoms": 0.6, "formation_energy_eV_per_atom": -0.438, "structure_is_from": "Alexandria"}, {"formula": "PdSn", "space_group": "Pnma", "share_of_atoms": 0.4, "formation_energy_eV_per_atom": -0.503, "structure_is_from": "the Materials Project"}], "energy_above_that_mixture_meV_per_atom": 62}, "structure": {"origin_choice": 2, "cell": {"a": 4.614, "b": 4.656, "c": 9.604}, "sites": [["Pd", "2a", 0.25, 0.25, 0.0029], ["Pd", "2a", 0.25, 0.25, 0.6623], ["In", "2b", 0.25, 0.75, 0.8262], ["Sn", "2b", 0.25, 0.75, 0.17], ["Sn", "2b", 0.25, 0.75, 0.5029]], "relaxed_in": "r²SCAN", "before_relaxation": {"source": "a calculated one from the Alexandria database", "space_group": "Pmmn", "origin_choice": 2, "cell": {"a": 4.696, "b": 4.724, "c": 9.597}, "sites": [["Pd", "2a", 0.25, 0.25, 0.0022], ["Pd", "2a", 0.25, 0.25, 0.662], ["In", "2b", 0.25, 0.75, 0.8263], ["Sn", "2b", 0.25, 0.75, 0.1695], ["Sn", "2b", 0.25, 0.75, 0.5021]]}}, "notes_on_the_results": {"notes": ["No lower state came from starting with parallel spins."]}, "run_times": {"relaxation_and_ground_state": ["The learned potential PET-MAD, first guess at the structure, which DFT may not use (10 atoms): 14 s on 4 vCPUs (AMD EPYC).", "r²SCAN single point, 5 runs (10 atoms): from 8 s (168 k-points, light settings) to 17 s (448 k-points) on 4 vCPUs (AMD EPYC), summing to 65 s.", "r²SCAN relaxation, 2 runs (10 atoms): 12 s (180 k-points, 5 steps) and 13 s (448 k-points, 4 steps) on 16 vCPUs (AMD EPYC).", "r²SCAN single point with band energies (10 atoms, 216 k-points, bands at 203 k-points): 15 s on 16 vCPUs (AMD EPYC).", "r²SCAN single point with density of states (10 atoms, 147 k-points, 1,176-point k-mesh for the density of states): 11 s on 16 vCPUs (AMD EPYC).", "r²SCAN+SOC single point with density of states (10 atoms, 147 k-points, 1,176-point k-mesh for the density of states): 39 s on 16 vCPUs (AMD EPYC).", "Together these used 29 vCPU-minutes."]}}